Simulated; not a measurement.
{"formula": "LaMg4Pd", "space_group": "Pmma", "property": "surface energy and work function", "of": {"face": "(1 0 1)", "terminations": ["Mg, with La at 0.88 Å beneath it as cut", "La, with Mg at 0.32 Å beneath it as cut"]}, "method": {"name": "r²SCAN on a slab", "program": "dft", "known_error": "In our r²SCAN tests, work functions were 0.2 eV too low on average and up to 0.7 (37 faces of 16 crystals), and five elements' mean surface energies within 21% of measurement; compounds' are untested."}, "notes": ["The surface stress is rough: in our test on one face of a metal, it went from 0.8 to 1.9 N/m with the mesh and the thickness.", "The cut breaks 22.1 La–Mg (3.48 to 3.76 Å), 14.1 Mg–Mg (3.09 to 3.34 Å) and 2.0 Mg–Pd (2.68 Å) bonds per nm², for the two new faces together.", "The slab's two sides differ, so its energy and stress are their means, and any pair of numbers is in the order of the terminations.", "The slab is bare and stoichiometric. A learned potential (PET-OMat) chose its cut and starting positions, from which r²SCAN relaxed it, with its middle held. A reconstruction may have been missed, and no other thickness was tried."], "values": {"mean_surface_energy_J_per_m2": 0.92, "work_function_eV": [3.17, 2.92], "mean_tensile_surface_stress_averaged_over_directions_N_per_m": 0.5, "outer_atoms_move_out_from_slab_middle_A": [{"Mg": -0.08}, {"La": -0.16}]}, "structure": {"cell": {"a": 8.763, "b": 4.301, "c": 7.567}, "sites": [["La", "2e", 0.25, 0, 0.4032], ["Mg", "2a", 0, 0, 0], ["Mg", "2f", 0.25, 0.5, 0.0416], ["Mg", "4j", 0.0613, 0.5, 0.7033], ["Pd", "2e", 0.25, 0, 0.797]], "relaxed_in": "r²SCAN", "starting_structure": "a calculated one from the Alexandria database", "slab": {"atoms": 24, "thickness_A": 11.5, "surface_cell": {"a": 4.3, "b": 11.58, "gamma": 90.0}}}, "ground_state": {"method": "r²SCAN", "program": "dft", "energy_above_hull_meV_per_atom": 14, "magnetic_order": "none"}, "notes_on_the_results": {"notes": ["Another cut of this face gives 0.91 J/m²."]}, "run_times": {"this_property": ["The learned potential PET-OMat, first guess at the structure, which DFT may not use (12 atoms): 7 s on 4 vCPUs (Intel Xeon).", "The learned potential PET-OMat, screening and relaxations of candidate slabs, 3 runs (at most 112 atoms): from 39 s (1 face) to 3.8 min (13 faces) on 16 vCPUs, summing to 6.2 min.", "r²SCAN relaxation in a fixed cell, 5 runs (cell with vacuum): from 17 s (24 atoms, 45 k-points, 4 steps) to 75 s (48 atoms, 18 k-points, 5 steps) on 16 vCPUs (AMD EPYC), summing to 3.8 min.", "r²SCAN single point, 8 runs: from 18 s (12 atoms, 780 k-points) to 58 s (48 atoms, 39 k-points, cell with vacuum) on 16 vCPUs (AMD EPYC), summing to 4.2 min.", "r²SCAN single point, 3 runs: from 12 s (12 atoms, 832 k-points) to 74 s (24 atoms, 104 k-points, cell with vacuum) on 16 vCPUs, summing to 1.8 min.", "r²SCAN relaxation in a fixed cell (24 atoms, 45 k-points, cell with vacuum, 4 steps): 54 s on 16 vCPUs (Intel Xeon).", "Together these used 4.5 vCPU-hours.", "These runs were for 6 cuts of its faces together."]}}